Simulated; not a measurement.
{"material": "amorphous Y₂O₃ on monolayer MoSe₂", "family": "amorphous insulators on monolayer channels", "design": {"channel": "MoSe2", "host": "Y", "guest": null, "share": 0.4, "nitrogen": 0}, "what": "one periodic stack of amorphous Y₂O₃ and monolayer MoSe₂, with two interfaces", "formula": "Mo12Y46H8O73Se24", "method": "A stack is periodic, with one perfect trigonal prismatic sheet of 12 formula units between the two faces of a film of the insulator. The film was melted and quenched alone by the learned potential PET-MAD, with every mass set to 25 u, and four hydrogens on each face, which extra anions balance (two H₂O in an oxide). Restraints kept it within 21 Å, the anions apart, and each hydrogen on an anion near its face. That potential, with D3's dispersion, laid the sheet on the film and set the stack's height. Then r²SCAN+rVV10 relaxed its atoms for up to about eight steps at Γ, and r²SCAN at one other k-point lined up the sheet and the film's middle by the potentials at their atoms. The insulator's edges are medians over 6 cells of the glass alone, which PET-MAD quenched and r²SCAN relaxed. They are from PBE0 with 1/ε∞ of exact exchange, in one snapshot of PET-MAD's zero-point and 300 K vibrations. The sheet is cut from the 2H crystal, as r²SCAN+rVV10 relaxes that. Its edges are the free sheet's in HSE06, each moved as spin–orbit coupling moves r²SCAN's. The code is our DFT code, but for the crystal, the spin–orbit shifts and the glass's ε∞, which are VASP's.", "check_against_measurements": {"summary": "This method failed its check, against 20 barriers for holes by photoemission on MoS₂ and WS₂ of one or more layers. A change of insulator was 1.31 eV off (root mean square), where 0.5 was allowed and predicting no change gives 1.28. The values were 1.0 eV off, and the worst, one each of TiO₂ and ZnO, 2.5 eV. Three changes of channel on silica were 0.95 eV off, against 0.57. Six conduction edges by internal photoemission were from 0.4 eV too low to 1.4 eV too high. These figures are from before hydrogen was tethered to the anions in the melt. The channel's gap, which the barrier for electrons subtracts, is unchecked, as are the density, the permittivity and the bonds.", "properties": {}}, "caveats": ["The barriers rest on the dipoles of the film's faces, which the potential and the assumed amount of hydrogen set, and the standard errors leave that out. The potential feels no long-range field, and nothing keeps a film unpolarised. So a stack's barriers are for the film's middle, between faces whose own can differ by 2 eV. An insulator that is grown on a sheet may meet it quite differently, and its screening of the sheet's gap isn't included.", "A stack has a gap if r²SCAN gives it over 0.3 eV at its one k-point. The others are averaged in, and the mean is unsound if they are the majority.", "By our own rule, a cell is partly crystallised if its cations' strongest Bragg peak is over half a perfect crystal's. Glassy ones have 0.15 to 0.4 of it, and some lie between.", "The hybrid's gaps of these glasses can miss those of real films by about 2 eV either way. Silica's is 9.9 eV against a measured 8.9 (Afanas'ev and Stesmans, 2000).", "The quick quench leaves defects in some films, such as molecules of water, or silicon with under four anions."], "this_stack": {"electron_barrier_ev": 2.599, "hole_barrier_ev": 1.066, "r2scan_gap_at_one_k_point_ev": 1.608}, "mean_of_all_stacks": {"electron_barrier_ev": 2.875, "hole_barrier_ev": 0.791, "percent_with_a_gap": 100.0}, "partly_crystallised": false, "strongest_bragg_peak_of_the_cations": 0.245, "closest_pair_across_without_hydrogen": {"atoms": "Se–O", "angstrom": 3.03}, "hydrogens_on_no_anion": 0, "oxygens_with_two_or_more_hydrogens": 0, "quench_ps": 14.4, "structure_from_learned_potential": {"lattice_angstrom": [[11.46, 0.0, 0.0], [-5.73, 9.924, 0.0], [0.0, 0.0, 24.638]], "sites_fractional": [["Mo", 0.1402, 0.643, 0.0659], ["Se", 0.8067, 0.3102, 0.9999], ["Se", 0.8087, 0.3107, 0.1332], ["Mo", 0.3065, 0.9756, 0.0662], ["Se", 0.9738, 0.6428, 0.9986], ["Se", 0.9747, 0.6447, 0.1333], ["Mo", 0.1392, 0.1433, 0.0651], ["Se", 0.8066, 0.8104, 0.9989], ["Se", 0.8094, 0.8116, 0.1329], ["Mo", 0.3063, 0.4774, 0.0654], ["Se", 0.9732, 0.1434, 0.9981], ["Se", 0.9741, 0.1442, 0.1328], ["Mo", 0.4739, 0.8106, 0.0669], ["Se", 0.141, 0.4775, 0.9979], ["Se", 0.1396, 0.4761, 0.1333], ["Mo", 0.4733, 0.3099, 0.066], ["Se", 0.1413, 0.9764, 0.9983], ["Se", 0.1389, 0.9779, 0.1318], ["Mo", 0.6412, 0.6438, 0.0666], ["Se", 0.3072, 0.3101, 0.9985], ["Se", 0.304, 0.3105, 0.1314], ["Mo", 0.807, 0.9775, 0.0661], ["Se", 0.4749, 0.6455, 0.9997], ["Se", 0.4731, 0.6424, 0.1332], ["Mo", 0.6401, 0.1423, 0.0664], ["Se", 0.3075, 0.8099, 0.999], ["Se", 0.3057, 0.8082, 0.1331], ["Mo", 0.8079, 0.4784, 0.0664], ["Se", 0.4732, 0.1422, 0.9991], ["Se", 0.4736, 0.1429, 0.1329], ["Mo", 0.9741, 0.8097, 0.0655], ["Se", 0.6404, 0.4765, 0.9995], ["Se", 0.6401, 0.4767, 0.1336], ["Mo", 0.9752, 0.3105, 0.0655], ["Se", 0.6387, 0.976, 0.9997], ["Se", 0.6412, 0.9776, 0.1339], ["O", 0.372, 0.4204, 0.3345], ["Y", 0.6236, 0.4483, 0.8375], ["O", 0.6585, 0.5766, 0.3444], ["Y", 0.542, 0.4069, 0.5178], ["O", 0.6736, 0.8466, 0.3586], ["Y", 0.0379, 0.5125, 0.8006], ["O", 0.7527, 0.5181, 0.5673], ["O", 0.1129, 0.2994, 0.4733], ["O", 0.0284, 0.5909, 0.2955], ["O", 0.9862, 0.5054, 0.603], ["Y", 0.8498, 0.9626, 0.287], ["O", 0.2129, 0.9964, 0.4552], ["O", 0.85, 0.4379, 0.3701], ["Y", 0.4756, 0.1064, 0.8201], ["O", 0.2821, 0.9482, 0.2395], ["Y", 0.5199, 0.651, 0.3224], ["Y", 0.0512, 0.9763, 0.6278], ["Y", 0.3106, 0.3732, 0.6131], ["Y", 0.2383, 0.7997, 0.5981], ["O", 0.5872, 0.7535, 0.7654], ["O", 0.3126, 0.6351, 0.314], ["O", 0.8158, 0.412, 0.8096], ["O", 0.7698, 0.4342, 0.6795], ["Y", 0.5957, 0.4599, 0.7106], ["O", 0.6954, 0.6352, 0.6558], ["O", 0.3896, 0.3361, 0.4474], ["Y", 0.3621, 0.0023, 0.4003], ["Y", 0.3009, 0.2171, 0.7422], ["Y", 0.5928, 0.0535, 0.5112], ["Y", 0.9045, 0.7623, 0.8067], ["Y", 0.7193, 0.7301, 0.4243], ["Y", 0.8988, 0.6577, 0.5091], ["O", 0.4724, 0.9115, 0.4443], ["O", 0.219, 0.7084, 0.6812], ["Y", 0.6346, 0.0111, 0.3752], ["O", 0.1751, 0.8076, 0.3699], ["Y", 0.8872, 0.6312, 0.643], ["O", 0.6504, 0.7834, 0.2519], ["O", 0.0174, 0.3837, 0.8651], ["O", 0.2791, 0.0377, 0.7806], ["O", 0.1177, 0.1484, 0.6856], ["O", 0.7346, 0.6115, 0.7689], ["O", 0.7709, 0.1389, 0.4487], ["O", 0.067, 0.7206, 0.7959], ["O", 0.8732, 0.9367, 0.7835], ["Y", 0.2081, 0.1658, 0.4899], ["Y", 0.1114, 0.4737, 0.6633], ["Y", 0.8657, 0.632, 0.3301], ["Y", 0.8935, 0.3458, 0.301], ["O", 0.0518, 0.0575, 0.5497], ["Y", 0.2284, 0.2162, 0.2992], ["O", 0.2496, 0.9789, 0.651], ["O", 0.3691, 0.1539, 0.3378], ["O", 0.6135, 0.8698, 0.5344], ["O", 0.4234, 0.3016, 0.6653], ["Y", 0.288, 0.433, 0.8322], ["O", 0.7813, 0.1427, 0.5667], ["O", 0.1612, 0.2425, 0.796], ["O", 0.4658, 0.4785, 0.886], ["Y", 0.7749, 0.3348, 0.5958], ["O", 0.313, 0.4995, 0.6793], ["O", 0.7917, 0.6431, 0.8786], ["Y", 0.4829, 0.1307, 0.2704], ["Y", 0.5194, 0.3621, 0.3783], ["Y", 0.6313, 0.7116, 0.5861], ["O", 0.1324, 0.1531, 0.3815], ["O", 0.3545, 0.2343, 0.5578], ["O", 0.1236, 0.362, 0.596], ["Y", 0.9661, 0.1835, 0.4057], ["Y", 0.4351, 0.1415, 0.6157], ["Y", 0.6669, 0.0027, 0.6347], ["O", 0.0726, 0.3913, 0.3646], ["O", 0.4901, 0.6285, 0.4223], ["O", 0.8975, 0.9645, 0.4377], ["O", 0.6741, 0.4769, 0.4486], ["Y", 0.0505, 0.9268, 0.395], ["Y", 0.9853, 0.1536, 0.7459], ["O", 0.0322, 0.7771, 0.5798], ["O", 0.4305, 0.8848, 0.7898], ["Y", 0.0714, 0.5771, 0.3972], ["O", 0.911, 0.7099, 0.4167], ["O", 0.9761, 0.8152, 0.6996], ["O", 0.4396, 0.4175, 0.781], ["O", 0.8288, 0.1299, 0.3313], ["O", 0.6741, 0.1311, 0.8065], ["O", 0.5667, 0.187, 0.4085], ["Y", 0.4213, 0.7216, 0.4861], ["O", 0.6924, 0.2732, 0.2764], ["O", 0.5901, 0.2634, 0.8801], ["O", 0.6297, 0.1722, 0.6535], ["O", 0.9367, 0.846, 0.3175], ["O", 0.7763, 0.0566, 0.8825], ["O", 0.453, 0.9539, 0.3227], ["Y", 0.7963, 0.27, 0.8738], ["Y", 0.6793, 0.9453, 0.804], ["O", 0.2692, 0.6601, 0.5518], ["O", 0.7605, 0.0441, 0.7175], ["Y", 0.402, 0.6893, 0.7223], ["O", 0.4598, 0.5287, 0.5554], ["Y", 0.1029, 0.4651, 0.5259], ["Y", 0.1871, 0.8574, 0.7317], ["O", 0.2264, 0.5786, 0.4478], ["O", 0.3998, 0.2593, 0.2399], ["Y", 0.7413, 0.267, 0.7348], ["O", 0.0365, 0.1247, 0.2606], ["O", 0.974, 0.3485, 0.7297], ["O", 0.9557, 0.5019, 0.4787], ["O", 0.4413, 0.9688, 0.5778], ["O", 0.6157, 0.2543, 0.5318], ["O", 0.8241, 0.9173, 0.6197], ["O", 0.259, 0.5802, 0.791], ["O", 0.5584, 0.79, 0.6559], ["Y", 0.275, 0.4326, 0.4106], ["Y", 0.238, 0.7775, 0.2925], ["Y", 0.7508, 0.8125, 0.7073], ["O", 0.5509, 0.2696, 0.7621], ["Y", 0.7557, 0.3374, 0.4456], ["O", 0.7684, 0.7525, 0.5126], ["Y", 0.8503, 0.994, 0.5258], ["H", 0.2397, 0.5427, 0.3108], ["H", 0.4355, 0.3217, 0.2103], ["H", 0.6316, 0.7554, 0.2146], ["H", 0.2275, 0.9563, 0.2117], ["H", 0.8292, 0.0393, 0.9081], ["H", 0.3689, 0.8039, 0.8099], ["H", 0.8102, 0.6584, 0.9166], ["H", 0.4898, 0.5264, 0.9199]]}, "structure_after_r2scan": {"lattice_angstrom": [[11.46, 0.0, 0.0], [-5.73, 9.924, 0.0], [0.0, 0.0, 24.638]], "sites_fractional": [["Mo", 0.1278, 0.637, 0.0647], ["Se", 0.7948, 0.3054, 0.9984], ["Se", 0.7955, 0.305, 0.1321], ["Mo", 0.2942, 0.9709, 0.0654], ["Se", 0.9616, 0.638, 0.9975], ["Se", 0.9616, 0.6386, 0.1324], ["Mo", 0.1273, 0.1385, 0.0647], ["Se", 0.7946, 0.8059, 0.9972], ["Se", 0.796, 0.8061, 0.1316], ["Mo", 0.2936, 0.4715, 0.0643], ["Se", 0.9622, 0.1388, 0.9972], ["Se", 0.9614, 0.139, 0.1326], ["Mo", 0.4615, 0.8056, 0.0653], ["Se", 0.1283, 0.4717, 0.9963], ["Se", 0.1279, 0.471, 0.1326], ["Mo", 0.4608, 0.3047, 0.0649], ["Se", 0.1285, 0.9718, 0.9973], ["Se", 0.1265, 0.9722, 0.1319], ["Mo", 0.6282, 0.6381, 0.0648], ["Se", 0.2943, 0.3046, 0.9969], ["Se", 0.2926, 0.3053, 0.1316], ["Mo", 0.7947, 0.9729, 0.0646], ["Se", 0.4613, 0.6398, 0.9979], ["Se", 0.4607, 0.6374, 0.1322], ["Mo", 0.627, 0.1374, 0.0647], ["Se", 0.2948, 0.805, 0.9975], ["Se", 0.2938, 0.803, 0.1324], ["Mo", 0.7942, 0.4723, 0.0651], ["Se", 0.4596, 0.1371, 0.9974], ["Se", 0.4619, 0.1381, 0.1322], ["Mo", 0.9615, 0.8051, 0.0645], ["Se", 0.6274, 0.4707, 0.9975], ["Se", 0.6275, 0.4716, 0.1327], ["Mo", 0.963, 0.3055, 0.0644], ["Se", 0.6267, 0.9711, 0.9973], ["Se", 0.6282, 0.9725, 0.1328], ["O", 0.3757, 0.4233, 0.3345], ["Y", 0.6295, 0.4475, 0.8356], ["O", 0.662, 0.5799, 0.3452], ["Y", 0.5449, 0.4072, 0.5188], ["O", 0.6801, 0.8523, 0.3605], ["Y", 0.0365, 0.5075, 0.8038], ["O", 0.755, 0.516, 0.5684], ["O", 0.1172, 0.3011, 0.4741], ["O", 0.033, 0.5941, 0.2967], ["O", 0.989, 0.5036, 0.6032], ["Y", 0.8547, 0.9659, 0.2896], ["O", 0.2185, 0.0013, 0.4556], ["O", 0.8518, 0.4407, 0.3708], ["Y", 0.4668, 0.1011, 0.8197], ["O", 0.284, 0.9509, 0.2395], ["Y", 0.524, 0.6563, 0.3246], ["Y", 0.0535, 0.9741, 0.6301], ["Y", 0.3147, 0.3752, 0.6138], ["Y", 0.2393, 0.7985, 0.5982], ["O", 0.5848, 0.7583, 0.7682], ["O", 0.3164, 0.6379, 0.3122], ["O", 0.8095, 0.4056, 0.8087], ["O", 0.7753, 0.4303, 0.6803], ["Y", 0.6025, 0.4563, 0.709], ["O", 0.6992, 0.633, 0.6556], ["O", 0.3918, 0.3376, 0.4482], ["Y", 0.3669, 0.0063, 0.4008], ["Y", 0.3046, 0.2185, 0.7412], ["Y", 0.5975, 0.0523, 0.5128], ["Y", 0.9119, 0.7628, 0.8038], ["Y", 0.724, 0.7333, 0.4252], ["Y", 0.8992, 0.656, 0.51], ["O", 0.4779, 0.9157, 0.4445], ["O", 0.2167, 0.7034, 0.6799], ["Y", 0.6392, 0.0173, 0.3755], ["O", 0.1797, 0.8108, 0.3711], ["Y", 0.8928, 0.6295, 0.6442], ["O", 0.6565, 0.791, 0.2534], ["O", 0.0028, 0.3906, 0.8736], ["O", 0.2703, 0.0384, 0.7821], ["O", 0.122, 0.1495, 0.6861], ["O", 0.7352, 0.6159, 0.7674], ["O", 0.7728, 0.1421, 0.449], ["O", 0.0684, 0.7141, 0.7949], ["O", 0.8776, 0.9374, 0.7833], ["Y", 0.2111, 0.1678, 0.4919], ["Y", 0.1122, 0.4714, 0.6651], ["Y", 0.8687, 0.6343, 0.3309], ["Y", 0.897, 0.3487, 0.3032], ["O", 0.0567, 0.0573, 0.552], ["Y", 0.2315, 0.2196, 0.2992], ["O", 0.2531, 0.9776, 0.6527], ["O", 0.3696, 0.1562, 0.3383], ["O", 0.6169, 0.8701, 0.5359], ["O", 0.4276, 0.3022, 0.6648], ["Y", 0.3103, 0.4452, 0.8285], ["O", 0.7857, 0.142, 0.5679], ["O", 0.17, 0.2537, 0.7959], ["O", 0.4811, 0.4904, 0.8861], ["Y", 0.7776, 0.3335, 0.5962], ["O", 0.3142, 0.4988, 0.6812], ["O", 0.8002, 0.6395, 0.8769], ["Y", 0.4852, 0.1334, 0.2719], ["Y", 0.5227, 0.3655, 0.3794], ["Y", 0.6347, 0.7111, 0.5867], ["O", 0.1307, 0.1526, 0.3793], ["O", 0.3586, 0.236, 0.5585], ["O", 0.1276, 0.3631, 0.597], ["Y", 0.9687, 0.1853, 0.4077], ["Y", 0.437, 0.1397, 0.6156], ["Y", 0.673, 0.0026, 0.6362], ["O", 0.0759, 0.3947, 0.3656], ["O", 0.4933, 0.6316, 0.4217], ["O", 0.9046, 0.969, 0.44], ["O", 0.6777, 0.4799, 0.4496], ["Y", 0.0548, 0.9293, 0.3961], ["Y", 0.9922, 0.1557, 0.7466], ["O", 0.033, 0.776, 0.5809], ["O", 0.3983, 0.8769, 0.7793], ["Y", 0.0743, 0.5804, 0.3987], ["O", 0.9155, 0.7116, 0.4177], ["O", 0.977, 0.8121, 0.7017], ["O", 0.4505, 0.4202, 0.779], ["O", 0.8352, 0.1347, 0.3326], ["O", 0.6624, 0.1199, 0.8088], ["O", 0.5724, 0.1925, 0.4051], ["Y", 0.4247, 0.7237, 0.4865], ["O", 0.6957, 0.273, 0.2749], ["O", 0.5828, 0.2592, 0.8801], ["O", 0.6309, 0.1696, 0.6535], ["O", 0.9398, 0.8476, 0.3192], ["O", 0.797, 0.0669, 0.8814], ["O", 0.4556, 0.9564, 0.3229], ["Y", 0.7865, 0.2652, 0.8744], ["Y", 0.6932, 0.9498, 0.8048], ["O", 0.2726, 0.6613, 0.5519], ["O", 0.7648, 0.0506, 0.7199], ["Y", 0.4024, 0.6934, 0.7216], ["O", 0.4627, 0.5295, 0.5558], ["Y", 0.1063, 0.4659, 0.5268], ["Y", 0.1966, 0.857, 0.7333], ["O", 0.2298, 0.5808, 0.4485], ["O", 0.3995, 0.2586, 0.2371], ["Y", 0.7398, 0.2581, 0.7356], ["O", 0.04, 0.1223, 0.2582], ["O", 0.976, 0.3464, 0.7327], ["O", 0.9581, 0.5019, 0.4795], ["O", 0.4415, 0.9673, 0.5776], ["O", 0.619, 0.2535, 0.5314], ["O", 0.8271, 0.9169, 0.6218], ["O", 0.2594, 0.5817, 0.7917], ["O", 0.5628, 0.7893, 0.6574], ["Y", 0.2779, 0.4349, 0.411], ["Y", 0.2407, 0.7802, 0.2935], ["Y", 0.7493, 0.8054, 0.7087], ["O", 0.5474, 0.2617, 0.7613], ["Y", 0.7575, 0.3384, 0.4463], ["O", 0.7718, 0.7535, 0.5135], ["Y", 0.8556, 0.9933, 0.528], ["H", 0.2425, 0.5456, 0.3111], ["H", 0.4559, 0.3428, 0.2192], ["H", 0.6385, 0.7635, 0.2161], ["H", 0.2247, 0.9684, 0.2177], ["H", 0.8758, 0.0711, 0.8972], ["H", 0.3482, 0.7982, 0.8026], ["H", 0.8436, 0.6358, 0.9097], ["H", 0.5275, 0.564, 0.911]]}, "definitions": "The barrier for holes is the channel's valence edge less the insulator's, and that for electrons is the insulator's conduction edge less the channel's. By our own rule, the glass's valence edge passes over one filled level for every 20 anions, which in oxides usually puts it 0.2 to 0.7 eV under the highest, and with nitrogen can put it further. Its conduction edge passes over up to as many empty levels that are spread over fewer than ten atoms.", "run_times": ["r²SCAN and HSE06 on the channel in our DFT code, 2 runs (3 to 12 atoms): 10 to 58 s each on 16 vCPUs (AMD EPYC).", "melt, quench and vibrations of the glass with PET-MAD, 6 runs (100 atoms): 794 to 1,457 s each on 4 vCPUs (AMD EPYC, Intel Xeon).", "r²SCAN relaxation of the glass in our DFT code, 6 runs (100 atoms): 71 to 793 s each on 16 vCPUs (AMD EPYC, Intel Xeon).", "levels of the glass in our DFT code, once with HSE06 and twice with dielectric-dependent PBE0, 6 runs (100 atoms): 268 to 374 s each on 16 vCPUs (AMD EPYC, Intel Xeon).", "melt and quench of the film with PET-MAD, 16 runs (127 atoms): 957 to 2,877 s each on 4 vCPUs (AMD EPYC, Intel Xeon).", "relaxation of the sheet on the film with PET-MAD and D3, 16 runs (163 atoms): 253 to 617 s each on 4 vCPUs (AMD EPYC, Intel Xeon).", "r²SCAN+rVV10 relaxation of the stack in our DFT code, 16 runs (163 atoms): 69 to 204 s each on 16 vCPUs (AMD EPYC, Intel Xeon)."]}